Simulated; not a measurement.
{"formula": "Co15O28", "space_group": "P-1", "property": "band gap", "method": {"name": "HSE06, without phonons or spin–orbit coupling", "program": "dft", "known_error": "In our tests on 44 magnetic insulators of 3d metals, HSE06 missed the measured gap, mostly an edge of absorption, by 0.7 eV on average, and was usually too wide."}, "notes": ["The remaining notes are on the crystal's structure and ground state.", "r²SCAN+U can choose the wrong magnetic order, or give one to a crystal that really has none."], "values": {"band_gap_eV": 2.05, "gap_type": null, "least_direct_gap_eV": null, "sizes_of_the_largest_moments_within_atomic_spheres_μB": {"Co": 2.59}}, "structure": {"cell": {"a": 7.39, "b": 8.167, "c": 8.44, "alpha": 104.95, "beta": 104.64, "gamma": 104.3}, "sites": [["Co", "1a", 0, 0, 0], ["Co", "1c", 0, 0.5, 0], ["Co", "1f", 0.5, 0, 0.5], ["Co", "2i", 0.0829, 0.7233, 0.7841], ["Co", "2i", 0.1419, 0.4275, 0.5703], ["Co", "2i", 0.2123, 0.1411, 0.3556], ["Co", "2i", 0.2958, 0.8648, 0.1409], ["Co", "2i", 0.3651, 0.5762, 0.9266], ["Co", "2i", 0.4263, 0.2868, 0.7141], ["O", "2i", 0.0271, 0.7704, 0.9944], ["O", "2i", 0.0532, 0.9451, 0.7923], ["O", "2i", 0.091, 0.496, 0.7867], ["O", "2i", 0.1247, 0.6539, 0.5736], ["O", "2i", 0.1629, 0.2032, 0.5662], ["O", "2i", 0.185, 0.3638, 0.3597], ["O", "2i", 0.2383, 0.9176, 0.3489], ["O", "2i", 0.2634, 0.0853, 0.1454], ["O", "2i", 0.2993, 0.6335, 0.1337], ["O", "2i", 0.343, 0.8047, 0.9319], ["O", "2i", 0.3758, 0.3461, 0.919], ["O", "2i", 0.405, 0.5077, 0.7117], ["O", "2i", 0.4465, 0.0597, 0.7091], ["O", "2i", 0.4744, 0.223, 0.5015]], "relaxed_in": "r²SCAN+U (U = 2.3 eV on Co)", "starting_structure": "a calculated one from the Materials Project"}, "ground_state": {"method": "r²SCAN+U", "program": "dft", "energy_above_hull_meV_per_atom": 181, "band_gap_eV": 1.15, "magnetic_order": "antiferromagnetic"}, "notes_on_the_results": {"notes": ["Whether the gap is direct is left open, since the calculated cell, of 86 atoms, is nearly 28 copies of a smaller one, whose bands it folds together."]}, "run_times": {"this_property": ["HSE06 single point with band energies (86 atoms, 6 k-points, bands at 3 k-points, spin-polarised): 5.3 min on 32 vCPUs (Intel Xeon)."]}}